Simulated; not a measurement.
{"property": "capture of carriers at a defect's level", "host": "α-Al₂O₃", "formula": "Al2O3", "space_group": "R-3c", "defect": "Ca on a site of Al next to F on a site of O", "symbol": "Ca_Al–F_O", "level": "(+1/0)", "series": ["Capture at the levels of Ca_Al–F_O in α-Al₂O₃", "Capture at the (+1/0) level of Ca_Al in α-Al₂O₃, alone and with a neighbouring defect", "Capture at the (+1/0) level of F_O in α-Al₂O₃, alone and with a neighbouring defect"], "method": "Every value is calculated by DFT, and not measured, in our plane-wave PAW DFT code. Each is under its method's name: the screened hybrid HSE06; DD-r²SCAN, which is r²SCAN with a share of 1/ε∞ = 0.322 of unscreened exact exchange; the middle-range hybrid HISS; or plain r²SCAN, whose gap is too narrow. The cell has 190 sites, on r²SCAN's lattice, with one mean-value k-point and smooth cutoffs centred on 510 eV (HSE06 and HISS) and 570 eV (DD-r²SCAN and r²SCAN). Each charge's start came from a search of many sites, shapes and spins in r²SCAN and HSE06, on an earlier build. HSE06 relaxed those starts. To find two states that a downhill path joins, one charge's structure is then given the other charge and relaxed. Each method relaxed both states at those spins, and followed each along the line through the minima, with closed shells kept unpolarised. Lower electronic states were searched for at both minima's structures, and not at the other points. The points take a looser SCF tolerance than the default, which moved a test's energy by under 0.2 meV. Where the carrier leaves its orbital on the defect, the difference of the two curves is extended as a straight line. Levels have Kumagai and Oba's correction (Phys. Rev. B 89, 195205), and count from that method's own band edges. The ions beyond the cell are added, as a second vibration that a point charge displaces, to the relaxation energies, Huang–Rhys factors, light, barriers and cross-sections. Cross-sections follow Alkauskas, Yan and Van de Walle (Phys. Rev. B 90, 075202), on each method's anharmonic curves. All take HSE06's electron–phonon coupling with the bands within 26 meV of the edge, uncorrected for the cell's charge, and a point charge's Sommerfeld factor at HSE06's harmonic mean mass. That analysis is by our own code. There is no spin–orbit coupling, dispersion term, vibrational entropy or narrowing of the gap by vibrations.", "lab_check": {"result": "This kind missed most of the marks that were set before it was compared with measurements. Only its levels passed. The figures are HSE06's, mostly for Si, Ge and GaN, and no gate oxide or silicon nitride was checked.", "levels": "Passed in HSE06 and DD-r²SCAN, and missed in the other two. 55 of 57 were found, and missed by 0.13 eV on average (10% of the gap), and by up to 0.67. DD-r²SCAN's missed by 0.13, HISS's by 0.18 and r²SCAN's by 0.28. Differences within a host missed by 0.14 eV, which is 90% of their mean size, though those over 0.2 eV had the right sign in 93% of pairs. The only three in oxides (Ga₂O₃ and ZnO) were all about 0.4 eV too shallow (34 to 71% of their depth). HSE06's gaps of GaN and AlN are 8% too narrow, and the other hybrids' 5 to 16% too wide. Oxides' gaps may be further off.", "relaxation_energies": "Missed. 20 were too large by 0.17 eV on average (53% of the measured mean), as an offset and not a factor, and the other hybrids' were larger still. In GaN about 0.07 eV of that comes from how the measured ones are defined. Changes within a host were good to 28%, and those over 0.1 eV had the right sign in 96% of pairs. Ten phonon energies were 37% too low, largely as they leave out the ions beyond the cell.", "light": "Missed. All 16 energies were too low, by 0.45 eV on average (17%; DD-r²SCAN's missed by 12% and HISS's by 11%) and by up to 1.3 in ZnO, though changes over 0.2 eV within a host all had the right sign. Ten widths in GaN were within 11% on average, but their order was unreliable.", "cross_sections": "Missed badly. 30 of 44 got a value. The 16 that release under three times their relaxation energy were off by a median factor of 10, and by up to 10⁵. The other 14 were off by a median factor of about 6,000, and by up to 10¹⁰ or more, nearly all too low, as were all 7 at attractive centres.", "barriers": "Missed. The cross-sections' own had a value for only 11, which missed by 0.02 eV on average, or as much as their size. Of the 16 classical barriers on the curves, 8 were under 0.1 eV, and the rest were 0.12 to 2.3 eV. So a high barrier or a small cross-section here doesn't show that the real capture is slow."}, "known_error": "A random sample, of 69 levels of 25 defects, was repeated in HSE06 in a cell about twice as large, at one k-point. In gaps over 2 eV the levels moved by 0.3% of the gap on average, the relaxation energies by 1.5% of their mean and the barriers by 5% of theirs. In narrower gaps those were 1.3%, 7% and 27%, the last mostly in a few cases. Cross-sections typically moved under twofold, but at worst by over 10⁵ (in Ge). By the later, fuller set of those repeats, about one in nine distances between the minima, and one in seven Huang–Rhys factors, moved by 10% or more. Searching 26 crossings in all coordinates changed their barriers by about 20% of their mean, and lowered 5 by over 0.1 eV. In a small cell, VASP's HSE06 repeated 172 sums of the two relaxation energies to 0.3% of their mean in the wider gaps, and to 0.5% in the narrower. In one more it ended in another electronic state, and was 55% higher. A barrier that rests on an extended curve is rough. Searching 61 defects again, with three times the random moves, found a lower state at 7 of their 183 stable charges (4%).", "definitions": "Q is the mass-weighted distance along the straight line from the higher charge's minimum (x = 0) to the lower's (x = 1). A charge's relaxation energy is its energy at the other's structure above its own minimum. Its phonon energy is from the cell's curvature along Q about that minimum, and its Huang–Rhys factor counts the phonons in its relaxation. A barrier on the curves is the least classical energy at which the two states meet, with the carrier at its band's edge. Tunnelling or a crossing off the line can make a real activation energy far lower, and a repulsive centre's field adds to it. Marcus's is (released − λ)²/4λ, for the mean relaxation energy λ, where the two are within twofold. A capture is inverted if it releases more than the final charge's relaxation energy. Light's energies are vertical ones, between the level and that band's edge. They're given where they lie in the gap and both charges keep the carrier on the defect, and don't show that it glows. A width is at half height, for a Gaussian. It takes one vibration along the line for all those in the cell, and so is narrower than they would give wherever soft and stiff ones both take part. A cross-section is for direct capture by many phonons alone, into one final structure, and is the coefficient over √(3kT/m), with the density-of-states mass. It leaves out capture through excited or hydrogen-like states, other vibrations, Auger capture and light, so a real one can be far larger. The carrier is taken to be in its band, though many oxides trap holes by themselves. A host's atom between the sites, with an empty site beside it, has sometimes just swung aside by about 1 Å, with its bonds whole. A small v is a vacancy.", "notes_with_values_in_HSE06_unless_they_name_another_method": ["Some of these results are doubtful; see the notes after them."], "band_gap_eV": {"HSE06": 8.11, "DD-r²SCAN": 10.15, "HISS": 9.45, "r²SCAN": 7.15}, "level_above_valence_band_eV": {"HSE06": 0.69, "DD-r²SCAN": 1.62, "HISS": 1.1, "r²SCAN": 0.11}, "distance_between_the_minima_u½Å": {"HSE06": 1.74, "DD-r²SCAN": 2.1, "HISS": 1.92, "r²SCAN": 1.3}, "longest_move_of_an_atom_Å": {"HSE06": 0.17, "DD-r²SCAN": 0.2, "HISS": 0.2, "r²SCAN": 0.12}, "part_of_each_relaxation_energy_from_ions_beyond_the_cell_eV": 0.39, "states": [{"charge": 1, "net_spin_μB": 1, "structure_in_HSE06": "One F lies 0.31 Å from a 4-fold site of O, with 3 Al at 1.84 to 2.17 Å, 1 Ca at 2.10 Å and 1 O at 2.36 Å. One Ca lies on a 6-fold site of Al, with 5 O at 2.07 to 2.30 Å and 1 F at 2.10 Å. Those two atoms are 2.10 Å apart.", "relaxation_is_a_rough_one_from_an_extended_curve_in": "HSE06 and r²SCAN", "relaxation_energy_eV": {"HSE06": 1.15, "DD-r²SCAN": 1.46, "HISS": 1.41, "r²SCAN": 0.71}, "phonon_energy_meV": {"HSE06": 52, "DD-r²SCAN": 50, "HISS": 53, "r²SCAN": 38}, "Huang_Rhys_factor": {"HSE06": 18.0, "DD-r²SCAN": 25.0, "HISS": 23.0, "r²SCAN": 12.0}}, {"charge": 0, "net_spin_μB": 0, "structure_in_HSE06": "One F lies 0.34 Å from a 4-fold site of O, with 3 Al at 1.83 to 2.17 Å, 1 Ca at 2.09 Å and 1 O at 2.35 Å. One Ca lies on a 6-fold site of Al, with 5 O at 2.06 to 2.27 Å and 1 F at 2.09 Å. Those two atoms are 2.09 Å apart.", "relaxation_energy_eV": {"HSE06": 1.71, "DD-r²SCAN": 1.9, "HISS": 1.93, "r²SCAN": 1.12}, "phonon_energy_meV": {"HSE06": 62, "DD-r²SCAN": 57, "HISS": 61, "r²SCAN": 61}, "Huang_Rhys_factor": {"HSE06": 25.0, "DD-r²SCAN": 30.0, "HISS": 29.0, "r²SCAN": 16.0}}], "electron_capture": {"reaction": "Ca_Al–F_O(+1) + e⁻ → Ca_Al–F_O(0)", "centre": "attractive", "energy_released_eV": {"HSE06": 7.42, "DD-r²SCAN": 8.52, "HISS": 8.34, "r²SCAN": 7.04}, "barrier_on_the_curves_eV": {"HSE06": "over 2.5", "DD-r²SCAN": "over 2.5", "HISS": "over 2.5", "r²SCAN": "over 2.5"}, "Marcus's_barrier_eV": {"HSE06": "over 2.5", "DD-r²SCAN": "over 2.5", "HISS": "over 2.5", "r²SCAN": "over 2.5"}, "emitted_light_eV": {"HSE06": 5.71, "DD-r²SCAN": 6.62, "HISS": 6.41, "r²SCAN": 5.93}, "its_width_at_0_K_eV": {"HSE06": 0.86, "DD-r²SCAN": 0.82, "HISS": 0.88, "r²SCAN": 0.77}, "absorbed_light_that_frees_the_carrier_eV": {"DD-r²SCAN": 9.98}, "doubts_on_the_cross_section": "In HSE06 the capture releases over three times its relaxation energy, where one vibration gives far too little, and other routes usually take over. An attractive centre often captures much faster through its hydrogen-like states.", "direct_multiphonon_cross_section_at_300_K_cm²": {"HSE06": "under 1e-24", "DD-r²SCAN": "under 1e-24", "HISS": "under 1e-24", "r²SCAN": "under 1e-24"}, "in_HSE06": {"coupling_eV_per_u½Å": 0.015, "coupling_taken_at": "Ca_Al–F_O(+1)", "Sommerfeld_factor_at_300_K": 10.0}}, "hole_capture": {"reaction": "Ca_Al–F_O(0) + h⁺ → Ca_Al–F_O(+1)", "centre": "neutral", "energy_released_eV": {"HSE06": 0.69, "DD-r²SCAN": 1.62, "HISS": 1.1, "r²SCAN": 0.11}, "barrier_rests_on_an_extended_curve_in": "HSE06, DD-r²SCAN, HISS and r²SCAN", "barrier_on_the_curves_eV": {"HSE06": 0.06, "DD-r²SCAN": 0.0, "HISS": 0.03}, "Marcus's_barrier_eV": {"HSE06": 0.1, "DD-r²SCAN": 0.0, "HISS": 0.05, "r²SCAN": 0.18}, "emitted_light_eV": {"DD-r²SCAN": 0.17}, "absorbed_light_that_frees_the_carrier_eV": {"HSE06": 2.4, "DD-r²SCAN": 3.53, "HISS": 3.03, "r²SCAN": 1.23}, "doubts_on_the_cross_section": "A value over 2.0e-14 cm² passes what s-wave scattering allows at 300 K, so it only shows that the capture is very fast.", "direct_multiphonon_cross_section_at_300_K_cm²": {"HSE06": 3.5e-15, "DD-r²SCAN": 2.3e-14, "HISS": 7.3e-15, "r²SCAN": 1.7e-16}, "its_range_among_the_hybrids_in_decades": 0.8, "in_HSE06": {"coupling_eV_per_u½Å": 0.046, "coupling_taken_at": "Ca_Al–F_O(+1)", "Sommerfeld_factor_at_300_K": 1.0, "coefficient_at_300_K_cm³_per_s": 2.8e-08, "cross_section_cm²": {"150 K": 4.5e-15, "450 K": 3.2e-15}, "its_activation_energy_near_300_K_eV": -0.01}}, "agreement_between_methods": {"the_level_lies": {"in the gap's lower half": "HSE06, DD-r²SCAN, HISS and r²SCAN"}, "the_lower_barrier_on_the_curves_is": {"the hole's": "HSE06, DD-r²SCAN, HISS and r²SCAN"}, "the_electron's_capture_is": {"inverted": "HSE06, DD-r²SCAN, HISS and r²SCAN"}, "the_hole's_capture_is": {"not inverted": "HSE06, HISS and r²SCAN", "inverted": "DD-r²SCAN"}, "range_of_λ_among_the_hybrids_as_percent_of_its_mean": 16}, "atoms_in_HSE06": {"orbital_that_takes_the_carrier": "By Löwdin's projections at x = 0.5 and one k-point, which can make like atoms differ, it has 40% on O2 (mostly p) and 35% on O8 (mostly p), and 11% on the half of the atoms that is furthest from the defect.", "bonds_and_near_distances_that_change_most_Å_from_+1_to_0": ["O2–O8 2.12 → 2.35", "O8–Al5 2.175 → 2.005", "O8–Al7 1.959 → 1.806", "Al5–O7 1.806 → 1.896", "Al6–O10 1.895 → 1.981", "Al4–O2 1.863 → 1.784", "O2–Ca1 2.134 → 2.058"], "columns": "atom | place at x = 0, in Å from the defect's middle | move to x = 1, in Å | moments at x = 0 and 1, in μB | Bader charges likewise", "nearest_atoms": ["F1 | -0.47 -0.88 0.32 | -0.02 -0.02 0.01 | 0.00 0.00 | -0.92 -0.92", "Ca1 | 0.47 0.88 -0.32 | 0.03 -0.07 -0.02 | 0.02 0.00 | 1.56 1.55", "Al1 | 0.59 -2.10 1.20 | 0.00 0.00 0.01 | 0.00 0.00 | 2.59 2.59", "Al2 | -1.95 -0.63 1.63 | -0.01 0.00 0.01 | 0.00 0.00 | 2.59 2.59", "O1 | 2.43 0.66 0.31 | 0.03 0.00 0.00 | 0.00 0.00 | -1.67 -1.68", "O2 | -0.39 2.73 0.31 | 0.02 -0.17 -0.01 | 0.39 0.00 | -1.35 -1.67", "Al3 | -1.99 -0.59 -1.20 | -0.01 0.00 0.00 | 0.00 0.00 | 2.58 2.58", "O3 | 1.23 2.15 -2.00 | 0.00 -0.01 0.00 | 0.00 0.00 | -1.68 -1.69", "O4 | -1.05 0.75 -1.99 | 0.00 -0.02 -0.01 | 0.00 0.00 | -1.69 -1.69", "O5 | 1.28 -0.50 -1.96 | 0.02 -0.02 -0.03 | 0.01 0.00 | -1.68 -1.69", "O6 | -2.63 -1.83 0.25 | -0.01 -0.01 0.00 | 0.00 0.00 | -1.72 -1.72", "O7 | 1.42 2.12 2.39 | 0.00 0.03 0.00 | 0.00 0.00 | -1.73 -1.72", "Al4 | -1.97 2.23 1.15 | 0.05 -0.02 -0.04 | 0.01 0.00 | 2.59 2.59", "Al5 | 0.55 3.54 1.70 | -0.08 0.04 -0.12 | 0.01 0.00 | 2.58 2.59", "O8 | -0.27 4.85 0.16 | 0.05 0.06 0.08 | 0.46 0.00 | -1.31 -1.72", "O9 | 4.41 -0.64 0.24 | 0.01 -0.01 0.00 | 0.00 0.00 | -1.72 -1.72", "Al6 | -1.96 4.92 -0.64 | 0.09 0.01 0.06 | 0.01 0.00 | 2.59 2.59", "Al7 | 0.53 6.34 1.15 | -0.02 -0.01 -0.05 | 0.01 0.00 | 2.59 2.59", "O10 | -3.36 4.91 -1.92 | 0.02 0.01 0.01 | 0.00 0.00 | -1.73 -1.72"]}, "curves_in_HSE06": {"columns": "x | Q in u½Å | the cell's energy in eV above its own minimum, of Ca_Al–F_O(+1) | of Ca_Al–F_O(0). Brackets mark a point that the curve leaves out, as one charge's electrons are changing their state there or before it, and a dash one that wasn't obtained.", "points": ["-1.55 | -2.70 | 2.608 | 8.334", "-1.15 | -2.00 | 1.407 | 5.949", "-0.77 | -1.33 | 0.609 | 4.027", "-0.39 | -0.68 | 0.154 | 2.514", "0.00 | 0.00 | 0.000 | 1.314", "0.25 | 0.43 | 0.059 | 0.745", "0.50 | 0.87 | 0.222 | 0.334", "0.75 | 1.30 | 0.446 | 0.084", "1.00 | 1.74 | (0.625) | 0.000", "1.32 | 2.30 | (0.811) | 0.145", "1.65 | 2.88 | – | 0.608", "1.99 | 3.45 | – | 1.409", "2.33 | 4.04 | – | 2.611"]}, "host_crystal": {"primitive_cell_Å": ["-4.7596 0.0000 0.0000", "2.3798 -4.1219 0.0000", "-2.3798 1.3740 4.3321"], "supercell_matrix": [[-2, -3, -1], [0, 2, -1], [3, 0, -1]], "nearest_image_Å": 12.7, "means_over_directions_in_r²SCAN": {"optical_permittivity": 3.1, "static_permittivity": 10.1, "mean_longitudinal_optical_phonon_meV": 108}, "masses_of_one_band_and_valley_in_HSE06": {"electron": {"density_of_states": 0.38, "harmonic_mean": 0.38}, "hole": {"density_of_states": 2.1, "harmonic_mean": 0.9}}}, "notes_on_the_results": {"notes_with_values_in_HSE06_unless_they_name_another_method": ["In DD-r²SCAN and HISS the carrier changes its orbital on the defect between the minima. The curves keep to one orbital, so barriers beyond that change are less sure."]}, "run_times": ["HSE06 relaxation and search for lower electronic states in our DFT code, 3 runs (190 atoms): 17 to 36 s each on one H100.", "HSE06 in our DFT code: both charges' relaxations, the points of both curves, and the searches for lower electronic states (190 atoms): 161 s on one H100.", "HSE06 relaxation of the perfect supercell, and band edges in the primitive cell, in our DFT code (190 atoms): 22 s on one H200.", "HSE06 electron–phonon couplings with the band edges in our DFT code (190 atoms): 147 s on one H100.", "DD-r²SCAN in our DFT code: both charges' relaxations, the points of both curves, and the searches for lower electronic states (190 atoms): 233 s on one H100.", "DD-r²SCAN relaxation of the perfect supercell, and band edges in the primitive cell, in our DFT code (190 atoms): 15 s on one H100.", "HISS in our DFT code: both charges' relaxations, the points of both curves, and the searches for lower electronic states (190 atoms): 219 s on one H100.", "HISS relaxation of the perfect supercell, and band edges in the primitive cell, in our DFT code (190 atoms): 28 s on one H200.", "r²SCAN in our DFT code: both charges' relaxations, the points of both curves, and the searches for lower electronic states (190 atoms): 815 s on 32 vCPUs (AMD EPYC 9755).", "r²SCAN relaxation of the perfect supercell, and band edges in the primitive cell, in our DFT code (190 atoms): 20 s on 32 vCPUs (Intel Xeon)."]}